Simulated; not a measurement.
{"formula": "C13H11NO5", "space_group": "P-1", "property": "spin–orbit splittings at the band edges", "method": {"name": "r²SCAN with spin–orbit coupling", "program": "dft", "known_error": "In our tests on 11 semiconductors with no atom heavier than tellurium, r²SCAN's split-off energies were typically 5% under the measured ones (in Carrier and Wei, arXiv:cond-mat/0403409), while its gaps are usually too narrow, and its spin splittings have had only one test against measurement (Sakano et al., arXiv:1205.3005)."}, "notes": ["The bands, and so the gap, were made self-consistent with spin–orbit coupling, with no atom moved.", "The crystal has an inversion, which with time reversal keeps every level twofold, so no band's spins are split.", "Coordinates of k are in the reciprocal axes of the conventional cell.", "The remaining notes are on the crystal's structure and ground state.", "In a crystal of molecules, the gap in r²SCAN+rVV10 was typically 35 to 45% narrower than by G₀W₀ in our tests."], "values": {"r²SCAN_gap_without_the_coupling_eV": 2.25, "r²SCAN_gap_with_the_coupling_eV": 2.25, "valence_top_at": "zone-boundary point k = (0, 0.5, 0.5)", "conduction_bottom_at": "near k = (0.12, 0.38, 0.13)", "valence_spin_splitting_meV": 0, "valence_spin_splitting_coefficient_α_eV_Å": 0, "conduction_spin_splitting_meV": 0, "conduction_spin_splitting_coefficient_α_eV_Å": 0}, "structure": {"cell": {"a": 7.067, "b": 7.416, "c": 11.46, "alpha": 74.69, "beta": 78.04, "gamma": 89.45}, "sites": [["C", "2i", 0.0193, 0.2571, 0.1514], ["C", "2i", 0.0317, 0.2791, 0.7091], ["C", "2i", 0.0732, 0.7735, 0.0691], ["C", "2i", 0.1103, 0.7767, 0.1849], ["C", "2i", 0.1153, 0.2857, 0.9338], ["C", "2i", 0.1681, 0.8017, 0.8511], ["C", "2i", 0.1639, 0.2988, 0.0452], ["C", "2i", 0.2152, 0.8195, 0.9581], ["C", "2i", 0.2143, 0.3372, 0.7172], ["C", "2i", 0.281, 0.8305, 0.485], ["C", "2i", 0.2949, 0.0355, 0.465], ["C", "2i", 0.3393, 0.1565, 0.3531], ["C", "2i", 0.3564, 0.3624, 0.335], ["H", "2i", 0.0057, 0.2842, 0.6186], ["H", "2i", 0.0474, 0.271, 0.238], ["H", "2i", 0.2538, 0.8193, 0.19], ["H", "2i", 0.2754, 0.8314, 0.7651], ["H", "2i", 0.2625, 0.0847, 0.5477], ["H", "2i", 0.3296, 0.3856, 0.6367], ["H", "2i", 0.3606, 0.861, 0.9603], ["H", "2i", 0.3417, 0.6279, 0.4064], ["H", "2i", 0.3859, 0.3904, 0.8269], ["H", "2i", 0.3663, 0.3898, 0.1124], ["H", "2i", 0.3694, 0.1066, 0.2706], ["O", "2i", 0.2035, 0.7269, 0.5855], ["O", "2i", 0.3322, 0.4233, 0.4292], ["O", "2i", 0.3564, 0.7733, 0.3865], ["O", "2i", 0.3472, 0.3518, 0.037], ["O", "2i", 0.3991, 0.464, 0.2241], ["N", "2i", 0.2512, 0.3373, 0.826]], "relaxed_in": "r²SCAN+rVV10", "starting_structure": "a measured one from the Crystallography Open Database"}, "ground_state": {"method": "r²SCAN+rVV10", "program": "dft", "energy_above_hull_meV_per_atom": 205, "magnetic_order": "none"}, "notes_on_the_results": {"notes": ["Without the coupling, neither edge is a threefold level that lies clear of the other bands, so no split-off energy is given.", "The remaining notes are on the crystal's structure and ground state.", "Its volume ends 5% smaller than in the measured structure from which it began. The calculation leaves out thermal and zero-point expansion."]}, "run_times": {"this_property": ["r²SCAN single point, 2 runs (60 atoms): 6 s (18 k-points) and 15 s (72 k-points) on 16 vCPUs.", "r²SCAN single point with band energies, 3 runs (60 atoms, 18 k-points): from 13 s (bands at 39 k-points) to 21 s (bands at 107 k-points) on 16 vCPUs, summing to 48 s.", "r²SCAN+SOC single point with band energies (60 atoms, 18 k-points, with a search for the band edges over many further k-points): 15 s on 16 vCPUs (AMD EPYC).", "Together these used 22 vCPU-minutes."]}}